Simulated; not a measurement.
{"formula": "MgSb2Te4", "space_group": "R-3m", "property": "Seebeck coefficient against doping and temperature", "of": {"carriers": "electrons"}, "method": {"name": "Boltzmann equation at a constant relaxation time, on r²SCAN's bands with spin–orbit coupling and without rVV10", "program": "The DFT code and BoltzTraP2 26.3.1", "known_error": "In our tests on 18 doped crystals with gaps under 1 eV in r²SCAN, it missed 76 measured coefficients by 24 μV/K in the median, and nine in ten by under 100. Our checks add no k-points between the lines that a note describes, so a value can occasionally be off by several times what they show, above all where many bands cross near an edge, as in a supercell."}, "notes": ["The undoped values hang on the gap, and the coefficient above all on the assumption that electrons and holes have the same relaxation time. At 300 K they hold only for a perfect crystal, since a real one's defects can outnumber so few carriers.", "Each mass is that of one parabolic band with as many electrons and the same conductivity or Seebeck coefficient. Those are of the electrons alone, and count the undoped crystal's own among them.", "The values without an axis are for grains of all orientations side by side.", "While one sign of carrier conducts, the coefficient depends on how the relaxation time changes with energy, and not on its length. The second set of values has scattering in proportion to the density of states, which in doped crystals missed measurements by more, nearly always falling short, and sometimes had the wrong sign.", "Doping only moves the Fermi level in the static crystal's bands, which is crude at 10²¹ per cm³. Phonon drag and polarons are left out, and whether the crystal can be so doped or so heated isn't calculated.", "The remaining notes are on the crystal's structure and ground state.", "The ground state's two gaps alone don't show whether spin–orbit coupling has inverted the bands.", "Without spin–orbit coupling, a narrow gap in r²SCAN+rVV10 of a compound of Sb, Te, Hg or Tl can be too wide as well as too narrow.", "With spin–orbit coupling a gap in r²SCAN+rVV10 is usually too narrow, unless the bands are inverted, so it needn't be nearer the real one than the gap without."], "caution": "Some of these results are doubtful; see the notes after them.", "structure": {"cell": {"a": 4.28, "c": 41.26}, "sites": [["Mg", "3a", 0, 0, 0], ["Sb", "6c", 0, 0, 0.4224], ["Te", "6c", 0, 0, 0.1295], ["Te", "6c", 0, 0, 0.2936]], "relaxed_in": "r²SCAN+rVV10", "starting_structure": "a calculated one from the Alexandria database"}, "values": {"net_doping_per_cm3": [1e+18, 1e+19, 1e+20, 1e+21], "seebeck_coefficient_microvolt_per_K": {"300 K": [-300, -140, -103, -62], "600 K": [-365, -311, -206, -106], "900 K": [-180, -342, -279, -136]}, "seebeck_coefficient_with_scattering_by_density_of_states_microvolt_per_K": {"300 K": [-225, -61, 30, -37], "600 K": [-262, -154, -20, -48], "900 K": [-94, -170, -81, -50]}, "seebeck_coefficient_by_axis_microvolt_per_K": {"a": {"300 K": [-301, -140, -93, -60], "600 K": [-369, -298, -190, -102], "900 K": [-173, -328, -264, -130]}, "c": {"300 K": [-293, -144, -201, -70], "600 K": [-334, -423, -300, -119], "900 K": [-210, -409, -344, -152]}}, "conductivity_over_relaxation_time_1e18_per_ohm_m_s": {"300 K": [0.14, 1.2, 6.7, 59], "600 K": [0.12, 0.84, 6.5, 57], "900 K": [0.54, 0.87, 6.1, 53]}, "conductivity_over_relaxation_time_by_axis_1e18_per_ohm_m_s": {"a": {"300 K": [0.2, 1.7, 9.0, 65], "600 K": [0.16, 1.1, 8.2, 63], "900 K": [0.67, 1.1, 7.3, 59]}, "c": {"300 K": [0.03, 0.23, 1.9, 46], "600 K": [0.042, 0.26, 2.9, 44], "900 K": [0.29, 0.45, 3.5, 42]}}, "undoped_seebeck_coefficient_microvolt_per_K": {"300 K": -205, "600 K": -136, "900 K": -144}, "undoped_seebeck_coefficient_with_scattering_by_density_of_states_microvolt_per_K": {"300 K": -320, "600 K": -146, "900 K": -76}, "undoped_seebeck_coefficient_by_axis_microvolt_per_K": {"a": {"300 K": -290, "600 K": -167, "900 K": -139}, "c": {"300 K": 307, "600 K": 36, "900 K": -170}}, "undoped_conductivity_over_relaxation_time_1e18_per_ohm_m_s": {"300 K": 0.00089, "600 K": 0.077, "900 K": 0.53}, "undoped_conductivity_over_relaxation_time_by_axis_1e18_per_ohm_m_s": {"a": {"300 K": 0.0011, "600 K": 0.098, "900 K": 0.65}, "c": {"300 K": 0.00038, "600 K": 0.035, "900 K": 0.28}}, "undoped_carriers_of_each_sign_per_cm3": {"300 K": 3900000000000000.0, "600 K": 5.3e+17, "900 K": 4.9e+18}, "fermi_level_above_the_conduction_band_bottom_eV": {"300 K": [-0.02, 0.06, 0.19, 0.37], "600 K": [-0.12, -0.01, 0.14, 0.35], "900 K": [-0.17, -0.1, 0.08, 0.33]}, "conductivity_mass_in_electron_masses": {"300 K": [0.2, 0.24, 0.42, 0.48], "600 K": [0.31, 0.34, 0.44, 0.49], "900 K": [0.42, 0.43, 0.47, 0.53]}, "seebeck_mass_in_electron_masses": {"300 K": [0.22, 0.26, 0.81, 2.1], "600 K": [0.5, 0.57, 1.1, 1.9], "900 K": [1.0, 1.1, 1.3, 1.8]}, "highest_power_factor_over_relaxation_time_1e10_W_per_m_K2_s": {"300 K": 24, "600 K": 66, "900 K": 99}, "doping_at_that_power_factor_per_cm3": {"300 K": 7e+20, "600 K": 8e+20, "900 K": 9e+20}, "seebeck_coefficient_at_that_power_factor_microvolt_per_K": {"300 K": -76, "600 K": -118, "900 K": -147}, "with_a_coefficient_of_at_least_100_microvolt_per_K": {"highest_power_factor_over_relaxation_time_1e10_W_per_m_K2_s": {"300 K": 15}, "doping_at_that_power_factor_per_cm3": {"300 K": 3e+20}, "seebeck_coefficient_at_that_power_factor_microvolt_per_K": {"300 K": -100}}, "gap_of_these_bands_eV": 0.34}, "ground_state": {"method": "r²SCAN+rVV10", "program": "dft", "energy_above_hull_meV_per_atom": 14, "magnetic_order": "none"}, "notes_on_the_results": {"notes": ["The undoped crystal's own electrons and holes change the coefficient by 10 μV/K or more up to 10¹⁸ per cm³ at 600 K and up to 10¹⁹ at 900 K, and the second set's often at heavier doping and lower temperature too. Those values hang on the gap, and on giving electrons and holes the same relaxation time. r²SCAN usually makes a gap too narrow. HSE06 gives these bands a gap of 0.48 eV.", "The bands have a gap of 0.34 eV, against a gap of 0.62 eV without spin–orbit coupling.", "The sums count the calculated bands' states within 1.2 eV of the band edges, with BoltzTraP2's limit on the Fermi function's argument (fd._FD_XMAX) set to 60. For the second set, our script finds the mean squared velocity at each energy in bins of 0.005 meV, on up to eight randomly shifted k-meshes.", "BoltzTraP2 interpolated the bands from 1,444 k-points that symmetry leaves distinct, and misses further points near the edges by about 1 meV. The crystal's lattice planes lie up to 13.8 Å apart, so each k-point near a band edge was put on a line of 16 across the zone, at right angles to those planes. As a check, the sums were repeated with lines of half as many, and with a Fourier series that is smoother from one line to the next, each time with other random shifts. That changes the given tables of Seebeck coefficients and conductivities by 1% or less, with a coefficient's size taken as at least 86 μV/K and at most 500.", "The highest power factor is sought among the dopings of 10¹⁷ to 10²¹ per cm³ that give the coefficient the carriers' own sign, and leave the Fermi level within 0.5 eV of the gap. At 300 K its coefficient is under 100 μV/K in size, so the carriers' own conduction of heat would leave a poor thermoelectric."]}, "run_times": {"this_property": ["r²SCAN single point, 2 runs (7 atoms): 5 s (49 k-points) and 8 s (196 k-points) on 4 vCPUs (AMD EPYC).", "r²SCAN single point with band energies, 3 runs (7 atoms, 121 k-points): from 10 s (bands at 19 k-points) to 15 s (bands at 88 k-points) on 4 vCPUs (AMD EPYC), summing to 36 s.", "r²SCAN+SOC single point with band energies, 4 runs (7 atoms, 100 k-points): from 5 s (bands at 24 k-points) to 26 s (bands at 63 k-points) on 16 vCPUs, summing to 63 s.", "r²SCAN+SOC single point with band energies, 6 runs (7 atoms, 100 k-points): from 3.0 min (bands at 213 k-points) to 4.4 min (bands at 212 k-points) on 4 vCPUs (Intel Xeon), summing to 22 min.", "BoltzTraP2, band interpolation and Boltzmann transport, 3 runs (7 atoms, 10 bands): from 32 s (732 irreducible k-points) to 36 s (1,444 irreducible k-points) on 4 vCPUs (AMD EPYC), summing to 1.7 min.", "Together these used 1.9 vCPU-hours."]}}